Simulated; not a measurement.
{"formula": "Sr4CaH10", "space_group": "R-3m", "property": "band gap", "method": {"name": "HSE06, without phonons or spin–orbit coupling, but for the values that name the coupling", "program": "dft", "known_error": "In our tests on 150 semiconductors to which it gave 1 to 4 eV, HSE06 missed the measured gap by 0.3 eV on average, and was up to about 1 eV too narrow in ionic ones."}, "notes": ["Coordinates of k are in the reciprocal axes of the conventional cell."], "values": {"band_gap_eV": 1.59, "gap_type": "indirect", "valence_top_at": "Γ", "conduction_bottom_at": "zone-boundary point k = (0, 0.5, 1)", "least_direct_gap_eV": 3.81, "least_direct_gap_at": "zone-boundary point k = (0, 0.5, 1)", "band_gap_with_spin_orbit_eV": 1.59}, "structure": {"cell": {"a": 4.087, "c": 49.899}, "sites": [["Sr", "6c", 0, 0, 0.2008], ["Sr", "6c", 0, 0, 0.3975], ["Ca", "3a", 0, 0, 0], ["H", "6c", 0, 0, 0.0468], ["H", "6c", 0, 0, 0.1499], ["H", "6c", 0, 0, 0.2518], ["H", "6c", 0, 0, 0.3473], ["H", "6c", 0, 0, 0.4485]], "relaxed_in": "r²SCAN", "starting_structure": "a calculated one from the Alexandria database"}, "ground_state": {"method": "r²SCAN", "program": "dft", "energy_above_hull_meV_per_atom": 36, "band_gap_eV": 1.05, "magnetic_order": "none"}, "notes_on_the_results": {"notes": ["Spin–orbit coupling doesn't change the gap in r²SCAN on this structure, and so is taken not to change HSE06's."]}, "run_times": {"this_property": ["HSE06 single point with band energies (15 atoms, 100 k-points, bands at 2 k-points): 22 s on 16 vCPUs (Intel Xeon).", "r²SCAN+SOC single point with band energies (15 atoms, 49 k-points, with a search for the band edges over many further k-points): 7 s on 16 vCPUs (Intel Xeon).", "Together these used 7.7 vCPU-minutes.", "Of these, the runs added for a study of the band edges with spin–orbit coupling (methods run: r²SCAN+SOC) used 1.9 vCPU-minutes.", "A calculation may also rest on runs that weren't added for it."]}}